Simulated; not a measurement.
{"formula": "WPdPt14", "space_group": "P4/mmm", "property": "electric field gradients and quadrupole couplings", "method": {"name": "r²SCAN", "program": "our DFT code", "known_error": "These runs use's own PAW data, which differ from the ground state's."}, "notes": ["The gradients are for atoms at rest. Vzz is the tensor's principal value of largest size. A coupling is the size of eQVzz/h, for the isotope's tabulated quadrupole moment Q (Stone, IAEA, INDC(NDS)-0833, 2021). A site's number counts its element's sites in the structure's order.", "Spin–orbit coupling is left out, which can move the gradients at and beside W and Pt. In our tests it moved some heavy elements' by next to nothing, and Bi's in Bi₂Se₃ by over half."], "caution": "Some of these results are doubtful; see the notes after them.", "structure": {"cell": {"a": 5.578, "c": 7.842}, "sites": [["W", "1a", 0, 0, 0], ["Pd", "1c", 0.5, 0.5, 0], ["Pt", "1b", 0, 0, 0.5], ["Pt", "1d", 0.5, 0.5, 0.5], ["Pt", "2e", 0, 0.5, 0.5], ["Pt", "2f", 0, 0.5, 0], ["Pt", "8r", 0.2468, 0.2468, 0.2437]], "relaxed_in": "r²SCAN", "starting_structure": "a calculated one from the Alexandria database"}, "values": {"sites": {"W": {"Vzz_1e21_V_per_m2": -2.94, "asymmetry": 0.0}, "Pd": {"Vzz_1e21_V_per_m2": 1.81, "asymmetry": 0.0, "isotope": "105Pd", "quadrupole_coupling_size_MHz": 28.9, "highest_NQR_line_MHz": 8.66}, "Pt1": {"Vzz_1e21_V_per_m2": 3.07, "asymmetry": 0.0, "Vzz_axis": "along c"}, "Pt2": {"Vzz_1e21_V_per_m2": -3.8, "asymmetry": 0.0, "Vzz_axis": "along c"}, "Pt3": {"Vzz_1e21_V_per_m2": 1.53, "asymmetry": 0.36, "Vzz_axis": "along c"}, "Pt4": {"Vzz_1e21_V_per_m2": 8.47, "asymmetry": 0.4, "Vzz_axis": "at right angles to c (towards a neighbouring W)"}, "Pt5": {"Vzz_1e21_V_per_m2": 3.32, "asymmetry": 0.52, "Vzz_axis": "along its bonds to Pt and W"}}}, "ground_state": {"method": "r²SCAN", "program": "our DFT code", "energy_above_hull_meV_per_atom": 20, "magnetic_order": "none"}, "notes_on_the_results": {"notes": ["At Pt1, a coarser mesh of k-points changes the gradient by 5%.", "At Pt3, a coarser mesh of k-points changes the gradient by 11%.", "By Löwdin's projections in our DFT code, Pt2's d orbitals hold 9.05 electrons, and dxy + dx²−y² − (dxz + dyz)/2 − dz² is −0.11, with z along the axis of Vzz; Pt4's d orbitals hold 8.92 electrons, and dxy + dx²−y² − (dxz + dyz)/2 − dz² is +0.11, with z along the axis of Vzz; Pt5's d orbitals hold 8.93 electrons, and dxy + dx²−y² − (dxz + dyz)/2 − dz² is +0.06, with z along the axis of Vzz. These counts move charge from anions to cations, so they compare only between sites with like neighbours, and to about 0.03 electron. A positive imbalance makes Vzz more positive, but uneven p orbitals, which aren't counted, often outweigh it.", "The gradient at Pd, Pt1, Pt2, Pt3, Pt4 and Pt5 is what is left of large parts that cancel. In our repeats of gradients over 0.3 × 10²¹ V/m² that passed our other checks, our DFT code's and VASP's sizes differed by over a quarter at 3 of 36 sites of Pd.", "At W and Pd, a coarser mesh of k-points may change the gradient by up to a quarter, or by 0.04 × 10²¹ V/m² where it is small.", "We haven't compared a gradient at W, Pt1, Pt2, Pt3, Pt4 and Pt5 with measurement, so the known error doesn't cover it."]}, "run_times": {"this_property": ["Our DFT code, r²SCAN single point with electric field gradients (16 atoms, 768 k-points): 2.2 min on 4 vCPUs (Intel Xeon).", "Our DFT code, r²SCAN single point with electric field gradients on a coarser k-mesh as a check (16 atoms, 392 k-points): 54 s on 4 vCPUs (Intel Xeon).", "Our DFT code, r²SCAN single point (16 atoms, 864 k-points): 28 s on 16 vCPUs (Intel Xeon).", "Together these used 20 vCPU-minutes."]}}